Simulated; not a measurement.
{"film": "amorphous Nb₂O₅", "gas": "Ar", "method": "Plane-wave PAW DFT in VASP 6.6.1, at Γ, in fixed periodic cells with one neutral molecule or atom of the gas. The learned potential PET-MAD-S 1.6, with D3, proposed the sites and paths, and chose the optimiser's steps. Any structure here was then relaxed on r²SCAN+rVV10's own forces, with a cutoff of 400 eV and VASP's standard PAW datasets for most non-metals. Those settings also gave the vibrations, and leave multiple bonds such as N₂'s about 1% too long. Energies are single points at those structures, with more accurate datasets and a cutoff of 600 eV, in r²SCAN+rVV10, rev-vdW-DF2, PBE0-D3(BJ) and r²SCAN. The last lacks long-range dispersion, and any of them may prefer another site or path than the first's. Spin is assumed to be absent. Energies have no zero-point or thermal term, unless they say so.", "cells": "The film is modelled by 6 periodic cells, with no surface, which were chosen from 8 for a low energy and a wide gap. First the learned potential PET-MAD-S 1.6 quenched them from the melt at a median of about 60 K/ps, with springs to keep hot anions from pairing. r²SCAN, in an earlier build of our DFT code, then aged each by keeping whichever of over 100 local disturbances lowered it, and r²SCAN+rVV10 relaxed it to zero stress. This case tried 5 of them, with their atoms relaxed again in VASP.", "check_against_measurements": "This case has no verdict of its own. r²SCAN+rVV10's medians, with zero-point energy, were compared with measurements by marks that were set beforehand. For He, Ne, H₂, O₂, Ar and N₂ in plain, melt-quenched amorphous SiO₂ they're 0.07 eV from silica glass's heats of solution on average, and five bind too strongly. That passes the mark of 0.1 eV, but is 64% of their mean size, so it shows little more than that they're small. SiO₂ of ordinary density that was built by bond switching does the same.", "known_errors": "These are in r²SCAN+rVV10, with percentages of the values' mean size. A case's cells scatter by 0.12 eV (33%) on average, as a standard deviation, so a median of five is itself rough. In cells of 22 films, nearly all of light elements, eight k-points, relaxing at the final settings, or single points in a second code (our DFT code) each moved the value by at most 0.006 eV (under 2%) on average, as did eight copies of the cell with one molecule, in the learned potential. A harder search from another seed found a site more than 0.05 eV lower in 1 of 30 cells, by 0.38 eV (57% of that one).", "film_alone": {"atoms_in_a_cell": {"Nb": 30, "O": 75}, "density_g_per_cm3": 4.39, "median_gap_at_Γ_eV": {"r²SCAN+rVV10": 3.18, "rev-vdW-DF2": 2.82, "PBE0-D3(BJ)": 4.95, "r²SCAN": 3.19}}, "definitions": "A cell's energy of solution is that of moving one molecule or atom from the vacuum to the lowest site found in that cell, and is negative where it binds. The gas has to stay whole, with no new covalent bond, though it may bind to a metal's ion, and H₂O, NH₃, HF and H₂ to any cation. The potential relaxed it from dozens of starts in each cell, and r²SCAN+rVV10 from the lowest few of those. A real film also has rare sites that cells so small lack, which could hold the first of a gas more tightly. The gas's vibrations are harmonic, with the film held. One whose force constant is negative or under 0.05 eV/Å² is listed as soft, and is raised to that wherever it's used. The film's strain energy is that of its atoms as they stand, with the gas taken away, minus the relaxed film's. Two of the film's atoms count as bonded up to 0.33 Å beyond their covalent radii's sum, but not a metal to a metal, Si or Ge, nor two cations that only share an edge. A bond is listed as broken or made only if their distance also changes by more than 0.5 Å.", "cells_with_a_value": 5, "median_energy_of_solution_eV": {"r²SCAN+rVV10": 0.05, "rev-vdW-DF2": 0.18, "PBE0-D3(BJ)": 0.13, "r²SCAN": 0.35}, "methods_with_dispersion_agree": {"on_the_sign": true, "spread_eV": 0.13}, "r²SCAN+rVV10's_median_with_the_gas's_zero-point_energy_eV": 0.07, "by_cell": {"cell 1": {"energy_above_the_free_gas_eV": {"r²SCAN+rVV10": 0.05, "rev-vdW-DF2": 0.19, "PBE0-D3(BJ)": 0.13, "r²SCAN": 0.35}, "r²SCAN+rVV10": {"zero-point_energy_above_the_free_gas's_eV": 0.02, "gas's_wavenumbers_per_cm": [90, 140, 160], "nearest_contacts_Å": "Ar···O 2.88, Ar···O 2.90, Ar···O 2.97, Ar···O 2.97, Ar···O 3.01, Ar···O 3.03", "gas's_Bader_charge": 0.0, "from_its_centre_to_the_untouched_film's_nearest_atom_Å": 2.73, "film's_largest_move_Å": "O 0.18", "film's_strain_energy_eV": 0.07, "film's_bonds_changed": "none", "film's_atoms_within_4_Å_of_that_centre": "O -1.94 1.61 -1.40; O 1.14 -2.67 -0.03; O -1.41 1.01 2.40; O -2.87 -0.41 0.65; O 2.28 1.90 0.50; O 2.94 -0.47 -0.55; O 0.08 -1.67 2.56; O 0.99 1.68 -2.41; O -0.12 3.19 -0.09; O -0.88 -0.60 -3.19; Nb -0.99 1.24 -2.99; Nb 1.56 2.85 -0.96; O -1.58 -2.90 0.81; Nb 2.39 -2.16 -1.32; O 1.39 -1.67 -2.76; Nb 0.06 -3.27 1.44; O -2.32 -2.37 -1.58; Nb -0.62 -0.44 3.73; Nb -3.17 0.54 2.21; O 0.93 0.69 3.74; Nb -3.40 -2.11 -0.07"}}, "cell 2": {"energy_above_the_free_gas_eV": {"r²SCAN+rVV10": 0.22, "rev-vdW-DF2": 0.34, "PBE0-D3(BJ)": 0.35, "r²SCAN": 0.52}, "r²SCAN+rVV10": {"zero-point_energy_above_the_free_gas's_eV": 0.03, "gas's_wavenumbers_per_cm": [110, 130, 170], "nearest_contacts_Å": "Ar···O 2.77, Ar···O 2.86, Ar···O 2.87, Ar···O 2.98, Ar···O 2.98, Ar···O 2.99", "gas's_Bader_charge": -0.01, "from_its_centre_to_the_untouched_film's_nearest_atom_Å": 2.61, "film's_largest_move_Å": "O 0.19", "film's_strain_energy_eV": 0.14, "film's_bonds_changed": "none", "film's_atoms_within_4_Å_of_that_centre": "O -0.54 -2.54 0.97; O 0.61 2.49 1.26; O -0.24 1.31 -2.55; O 2.15 -2.05 0.24; O -2.56 -0.42 -1.47; O -2.07 1.38 1.66; O 2.30 -0.21 -2.11; O -1.49 2.89 -0.76; Nb 1.04 -2.63 1.82; O 1.10 -1.17 2.98; Nb 1.70 1.64 -2.46; O 2.30 2.35 -0.93; Nb -1.39 -0.37 -3.15; O -2.34 -1.26 2.22; Nb -1.28 3.02 1.23; O 3.45 0.98 1.10; Nb 3.16 -1.63 -1.24; O -1.19 -2.33 -2.74; Nb 2.51 2.67 1.18"}}, "cell 3": {"energy_above_the_free_gas_eV": {"r²SCAN+rVV10": 0.07, "rev-vdW-DF2": 0.18, "PBE0-D3(BJ)": 0.19, "r²SCAN": 0.36}, "r²SCAN+rVV10": {"zero-point_energy_above_the_free_gas's_eV": 0.02, "gas's_wavenumbers_per_cm": [90, 130, 160], "nearest_contacts_Å": "Ar···O 2.87, Ar···O 2.91, Ar···O 2.95, Ar···O 2.98, Ar···O 3.05, Ar···O 3.06", "gas's_Bader_charge": -0.01, "from_its_centre_to_the_untouched_film's_nearest_atom_Å": 2.72, "film's_largest_move_Å": "O 0.24", "film's_strain_energy_eV": 0.1, "film's_bonds_changed": "none", "film's_atoms_within_4_Å_of_that_centre": "O 1.73 2.16 0.75; O -2.30 0.66 1.66; O 1.56 -2.46 -0.50; O -0.59 2.82 -0.73; O 2.10 -1.06 1.94; O -0.52 -1.50 -2.61; O -1.48 -2.76 -0.10; O -2.91 -0.44 -1.20; O -1.25 1.02 -2.88; Nb 1.42 -2.77 1.39; O 1.62 2.06 -2.27; Nb 0.88 -2.50 -2.24; O -0.08 -2.60 2.38; O -0.89 2.85 2.01; Nb 0.53 3.49 0.80; Nb -3.59 0.52 0.40; O 2.22 -1.10 -2.76; O 3.58 1.05 -1.17; Nb -0.28 2.65 -2.87; O -3.26 2.14 -0.56"}}, "cell 4": {"energy_above_the_free_gas_eV": {"r²SCAN+rVV10": -0.18, "rev-vdW-DF2": -0.1, "PBE0-D3(BJ)": -0.11, "r²SCAN": 0.07}, "r²SCAN+rVV10": {"zero-point_energy_above_the_free_gas's_eV": 0.02, "gas's_wavenumbers_per_cm": [50, 90, 120], "nearest_contacts_Å": "Ar···O 2.95, Ar···O 3.03, Ar···O 3.10, Ar···O 3.13, Ar···O 3.15, Ar···O 3.23", "gas's_Bader_charge": 0.0, "from_its_centre_to_the_untouched_film's_nearest_atom_Å": 2.89, "film's_largest_move_Å": "O 0.07", "film's_strain_energy_eV": 0.02, "film's_bonds_changed": "none", "film's_atoms_within_4_Å_of_that_centre": "O 0.75 -2.13 1.89; O -0.64 0.69 -2.88; O -1.94 1.49 1.90; O 1.14 -1.35 -2.58; O 0.51 2.55 1.77; O 2.36 1.15 -1.88; O -1.97 -1.50 2.22; O -3.55 0.28 -0.01; Nb -3.10 0.05 1.78; O 0.63 3.42 -1.02; Nb 1.40 0.44 -3.35; O -0.77 -3.23 -1.67; O -0.40 0.64 3.83"}}, "cell 5": {"energy_above_the_free_gas_eV": {"r²SCAN+rVV10": -0.29, "rev-vdW-DF2": -0.23, "PBE0-D3(BJ)": -0.19, "r²SCAN": -0.04}, "r²SCAN+rVV10": {"zero-point_energy_above_the_free_gas's_eV": 0.01, "gas's_wavenumbers_per_cm": [60, 80, 90], "nearest_contacts_Å": "Ar···O 3.15, Ar···O 3.16, Ar···O 3.19, Ar···O 3.24, Ar···O 3.29, Ar···O 3.31", "gas's_Bader_charge": 0.0, "from_its_centre_to_the_untouched_film's_nearest_atom_Å": 2.98, "film's_largest_move_Å": "O 0.47", "film's_strain_energy_eV": 0.02, "film's_bonds_changed": {"made": {"Nb–O": 1}}, "film's_atoms_within_4_Å_of_that_centre": "O -1.86 -2.55 0.04; O 2.63 1.11 1.34; O -2.27 1.85 1.27; O 1.41 -0.44 -2.88; O 0.20 -2.09 2.53; O -1.07 -1.72 -2.61; Nb -2.58 -1.62 -1.39; O -2.59 0.29 -2.18; O 0.18 2.21 -2.60; O 0.25 2.96 1.90; O -2.62 -0.95 2.19; O -0.63 3.80 -0.53; Nb 2.23 2.75 1.65; Nb -1.37 3.52 1.27"}}}, "run_times": ["r²SCAN+rVV10 relaxation and vibrations of the free gas, in VASP (1 atoms): 98 s on 16 vCPUs (Intel Xeon).", "single points in r²SCAN+rVV10, then rev-vdW-DF2, then r²SCAN, then PBE0-D3(BJ), in VASP, 16 runs (1 to 106 atoms): 177 to 6,304 s each on 16 vCPUs (AMD EPYC, Intel Xeon).", "r²SCAN+rVV10 relaxation of the film alone, in VASP, 11 runs (105 atoms): 383 to 2,036 s each on 16 vCPUs (AMD EPYC, Intel Xeon).", "the search for sites and paths with the learned potential PET-MAD-S 1.6, 5 runs (106 atoms): 879 to 5,882 s each on 16 vCPUs (AMD EPYC, Intel Xeon).", "r²SCAN+rVV10 relaxation of the gas at a site, in VASP, 14 runs (106 atoms): 345 to 1,957 s each on 16 vCPUs (AMD EPYC, Intel Xeon).", "r²SCAN+rVV10 search for the saddle at a top, in VASP, 25 runs (106 atoms): 578 to 5,337 s each on 16 vCPUs (AMD EPYC, Intel Xeon).", "r²SCAN+rVV10 relaxations from both sides of the highest top, in VASP, 5 runs (106 atoms): 1,946 to 7,951 s each on 16 vCPUs (AMD EPYC).", "single points in r²SCAN+rVV10, in VASP, 10 runs (105 atoms): 430 to 919 s each on 16 vCPUs (AMD EPYC, Intel Xeon).", "r²SCAN+rVV10 vibrations of the gas in the held film, in VASP, 10 runs (106 atoms): 703 to 1,570 s each on 16 vCPUs (AMD EPYC)."]}